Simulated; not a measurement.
{"formula": "AgBi4F13", "space_group": "I-4", "property": "lattice thermal conductivity", "of": {"temperature_K": 300}, "method": {"name": "the phonons' Boltzmann equation with three-phonon, four-phonon and isotope scattering, and wave-like tunnelling between branches, on forces from r²SCAN", "program": "The DFT code, phono3py 4.13 and FourPhonon 1.3, with our own scripts for the force constants", "known_error": "In our tests near 300 K, some in PBEsol, crystals that were too anharmonic for this method or had imaginary modes came out at 0.3 to 4 times the measured value."}, "notes": ["The crystal is taken as perfectly ordered, and any mixing of its elements on one kind of site, as in a solid solution, would usually lower the conductivity, and greatly if their masses differ widely.", "Wavevectors q are in the reciprocal axes of the conventional cell.", "The vibrations are calculated without spin–orbit coupling, which can shift them with such heavy atoms.", "The remaining notes are on the crystal's structure and ground state.", "r²SCAN puts Cu's and Ag's filled d levels too high, so such a compound's gap is typically 1 to 2 eV too narrow, and can close.", "With spin–orbit coupling a gap in r²SCAN is usually too narrow, so it needn't be nearer the real one than the gap without."], "caution": "Some of these results are doubtful; see the notes after them.", "structure": {"cell": {"a": 9.093, "c": 6.043}, "sites": [["Ag", "2a", 0, 0, 0], ["Bi", "8g", 0.0618, 0.2976, 0.5095], ["F", "2c", 0, 0.5, 0.25], ["F", "8g", 0.0665, 0.3588, 0.8935], ["F", "8g", 0.0834, 0.8588, 0.6871], ["F", "8g", 0.1204, 0.7704, 0.2765]], "relaxed_in": "r²SCAN", "starting_structure": "a guess, made by putting other elements into another crystal's structure, and relaxing or resizing it with learned potentials"}, "values": {"conductivity_W_per_m_K": null}, "ground_state": {"method": "r²SCAN", "program": "dft", "energy_above_hull_meV_per_atom": 0, "magnetic_order": "none"}, "notes_on_the_results": {"notes": ["The conductivity isn't settled, since at 300 K the calculated widths of its phonons are on average 8.8% of their frequencies, and we trust this perturbation theory only up to 8%. The fitted force constants give no imaginary phonon.", "The solution itself came to 0.90 W/(m K), as a mean over directions. That and the figures below may be far off, and count as no values. In our tests, crystals that were too anharmonic mostly came out at 0.4 to 0.9 times their measured conductivities, but CuI at 4 times. The force constants were fitted to the forces in 78 randomly displaced supercells, with Born charges found by perturbation theory with r²SCAN.", "By direction, the solution came to 0.93 W/(m K) in the plane of a and b, and 0.84 along c.", "The heat capacity is 2.69 MJ/(m³ K). In displacements as large as classical thermal motion's, the cubic forces are 18% of the harmonic ones. The strongest bonds set that figure, which says little of a loosely held atom. Over all the modes, most of which carry little heat, the phonons' widths are on average 8.8% of their frequencies. Four-phonon collisions make 17% of the scattering of those that carry the heat.", "Half of the heat is carried by phonons below 29 cm⁻¹, and nine tenths below 200, in a spectrum that reaches 455. Half is carried by free paths of over 7.2 nm, in modes that hold 0.43% of the heat capacity. Half is carried by phonons that are faster than 1.6 km/s, and half by those that live longer than 4.3 ps. These medians follow whichever modes still carry the heat, so more scattering can raise them.", "By frequency, in steps of 50 cm⁻¹ from zero, the shares of the heat are 71, 11, 4, 4, 3 and 3%, with 4% above 300. By branch, counted from the lowest at each wavevector, the first 6 carry 25, 28, 17, 2, 3 and 2%, and the other 48 together 24%.", "These are the 8 modes with the largest shares of the heat on this mesh of 350 wavevectors, each with its number of equivalent wavevectors, its frequency, speed and lifetime, and their joint share: branch 3 at q = (1/5, 0, 0), ×4, 24 cm⁻¹, 3.0 km/s, 8.3 ps, 6.7%; branch 2 at q = (1/5, 0, 0), ×4, 15 cm⁻¹, 1.9 km/s, 17 ps, 5.5%; branch 2 at q = (1/5, 0, 1/7), ×8, 21 cm⁻¹, 1.8 km/s, 10 ps, 5.1%; branch 1 at q = (1/5, 0, 1/7), ×8, 19 cm⁻¹, 1.7 km/s, 11 ps, 4.8%; branch 1 at q = (1/5, 0, 0), ×4, 13 cm⁻¹, 1.7 km/s, 17 ps, 4.5%; branch 1 at q = (1/5, 1/5, 0), ×4, 18 cm⁻¹, 1.8 km/s, 14 ps, 3.5%; branch 3 at q = (0, 0, 1/7), ×2, 27 cm⁻¹, 3.3 km/s, 6.1 ps, 3.2%; branch 1 at q = (1/5, 1/5, 1/7), ×8, 23 cm⁻¹, 1.6 km/s, 8.0 ps, 2.9%. The modes nearest Γ also stand for the longer waves that the mesh misses, so their shares, and those of the lowest frequencies, depend on the mesh. The four-phonon rates are sampled at random, so the lifetime and share of a mode that is scattered mostly that way can be far off.", "It would be 9% higher without four-phonon scattering, the same with one isotope of each element, and the same by relaxation times. Tunnelling between modes gives 58% of it, or 0.52 W/(m K), which is left out of the shares of the heat above. Our own correction for the longest sound waves, which phono3py's mesh samples poorly, gives 8% of the conductivity. In grains of 100 nm, whose walls scatter every phonon, it is 0.86 W/(m K), or 96% as much. That includes 0.52 W/(m K) of tunnelling, which was calculated again with the walls' scattering added to the modes' widths. Of the heat in those grains, tunnelling aside, half is carried below 31 cm⁻¹ and nine tenths below 220, and the lowest three branches carry 66%. With tunnelling, the conductivity within such a grain is 0.88 W/(m K) along a, 0.88 along b and 0.80 along c. Tunnelling isn't calculated again for the mean values without four-phonon scattering and with one isotope of each element, but is held at 0.52 W/(m K).", "By the fitted force constants, the lowest optical mode at Γ is 49 cm⁻¹, moving the atoms mostly perpendicular to c, with 74% of its kinetic energy on Ag and 19% on Bi; and the lowest mode of the waves that double the cell, at q = (1/2, 1/2, 0), is 33 cm⁻¹, with 65% of its kinetic energy on Bi, 22% on Ag and 14% on F. Under 40 cm⁻¹ the fit can be off by tens of cm⁻¹, and can hide a weak instability. A mode can be low because its atoms are heavy, so these shares needn't show which atom is held most loosely.", "At 300 K its phonons are strongly damped. Heat then also shifts their frequencies, which is left out, and can change the value by a third or more.", "A separate calculation of its harmonic spectrum, by frozen waves, found no imaginary mode at its own wavevectors."]}, "run_times": {"this_property": ["Drawing of randomly displaced supercells: 2 s on 4 vCPUs (AMD EPYC).", "r²SCAN single point, 76 runs: from 6 s (72 atoms, 4 k-points) to 31 s (90 atoms, 2×2×2 k-mesh) on 16 vCPUs (AMD EPYC), summing to 16 min.", "r²SCAN single point, 6 runs: from 19 s (72 atoms, 2 k-points) to 22 s (54 atoms, 4 k-points) on 4 vCPUs (AMD EPYC), summing to 2.1 min.", "r²SCAN DFPT permittivity and Born charges with their ground state (18 atoms, 45 k-points, further k-points of its own for the field's response): 14 s on 16 vCPUs (AMD EPYC).", "phono3py and FourPhonon, phonon Boltzmann transport with three-phonon scattering and randomly sampled four-phonon processes, after a fit of force constants to given forces (18 atoms, 350 three-phonon q-points): 5.8 min on 16 vCPUs (AMD EPYC).", "Together these used 6.0 vCPU-hours."]}}